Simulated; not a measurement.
{"formula": "Zr3TiN4", "space_group": "Pm-3m", "property": "vacancy", "of": {"defect": "Zr vacancy", "charge": 0}, "method": {"name": "r²SCAN supercell, relaxed in a fixed cell", "program": "dft", "known_error": "In 25 pure metals the vacancy's energy was 0.3 eV from the measured one on average and up to 1.1 eV off; no alloy or metallic compound was checked, and of magnetic compounds only two oxides, whose O vacancies were 0.3 and 0.9 eV too high."}, "caution": "The crystal's structure or ground state is in some doubt; see the notes after the results.", "structure": {"cell": {"a": 4.517}, "sites": [["Zr", "3c", 0, 0.5, 0.5], ["Ti", "1a", 0, 0, 0], ["N", "1b", 0.5, 0.5, 0.5], ["N", "3d", 0.5, 0, 0]], "relaxed_in": "r²SCAN", "starting_structure": "an ordered model of a disordered alloy, made by putting other elements into a structure from the Materials Project or the Crystallography Open Database and relaxing it with the learned potential PET-OMat"}, "values": {"formation_energy_with_its_atom_put_in_its_element_eV": null, "element_as": null, "change_of_net_moment_muB": null}, "ground_state": {"method": "r²SCAN", "program": "dft", "energy_above_hull_meV_per_atom": 63, "magnetic_order": "antiferromagnetic", "kind_of_order_is_decided_in_this_method": false}, "notes_on_the_results": {"notes": ["Its energy isn't settled. It changes the moments of atoms over 5.1 Å away by up to 0.5 μB, so the supercell has left the crystal's magnetic state. In a supercell of 96 atoms that repeats every 10.1 Å, the calculation gave 2.93 eV for the vacancy on Zr, against ω-Zr (space group P6/mmm, lower in r²SCAN than its usual form). A lone vacancy's energy in this crystal may be very different, so nothing here counts as a value. A learned potential (PET-OMat) gave DFT its first guess.", "The remaining notes are on the crystal's structure and ground state.", "The magnetic order is undecided, since the lowest states are too close to rank with confidence. Only some starts reach its moments, and DFT often gives such a metal moments that the real one lacks, so this one's may not be real."]}, "run_times": {"this_property": ["The learned potential PET-OMat, relaxations of a supercell with a vacancy (95 atoms, 2 defect positions): 47 s on 16 vCPUs (AMD EPYC).", "r²SCAN relaxation in a fixed cell, 3 runs (18 k-points, spin-polarised): from 1.7 min (95 atoms, 5 steps) to 12 min (95 atoms, 7 steps) on 16 vCPUs (AMD EPYC), summing to 21 min.", "r²SCAN single point, 6 runs (spin-polarised): from 20 s (16 atoms, 108 k-points) to 6.1 min (95 atoms, 18 k-points) on 16 vCPUs (AMD EPYC), summing to 20 min.", "r²SCAN single point (95 atoms, 144 k-points, spin-polarised): 13 min on 32 vCPUs (AMD EPYC).", "Together these used 18 vCPU-hours.", "Its runs, timed or not, include those on the perfect crystal, but not any shared ones behind its element's energy."]}}